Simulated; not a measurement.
{"formula": "MgNiCo5O12", "space_group": "P1", "property": "band gap", "method": {"name": "HSE06, without phonons or spin–orbit coupling", "program": "dft", "known_error": "In our tests on 44 magnetic insulators of 3d metals, HSE06 missed the measured gap, mostly an edge of absorption, by 0.7 eV on average, and was usually too wide."}, "notes": ["If this gap lies between the filled and the empty d levels of Ni, HSE06 may overstate it, since in pyrite it sets such levels over 1 eV farther apart than GW does (Zhang and Jiang, 2021, Front. Chem. 9, 747972).", "The remaining notes are on the crystal's structure and ground state.", "r²SCAN+U+rVV10 can choose the wrong magnetic order, or give one to a crystal that really has none."], "caution": "The crystal's structure or ground state is in some doubt; see the notes after the results.", "structure": {"cell": {"a": 4.824, "b": 4.824, "c": 9.338, "alpha": 85.01, "beta": 80.09, "gamma": 59.95}, "sites": [["Mg", "1a", -0.0838, 0.165, -0.0031], ["Ni", "1a", 0.3397, 0.1619, 0.7364], ["Co", "1a", 0.1618, 0.4978, 0.2587], ["Co", "1a", 0.4953, 0.8309, 0.2604], ["Co", "1a", 0.6708, 0.4965, 0.735], ["Co", "1a", 0.8223, 0.1647, 0.2784], ["Co", "1a", 1.0064, 0.8262, 0.732], ["O", "1a", 0.1818, 0.1623, 0.1551], ["O", "1a", 0.1369, 0.8237, 0.3643], ["O", "1a", 0.2898, 0.8403, 0.8449], ["O", "1a", 0.3688, 0.4935, 0.6342], ["O", "1a", 0.4523, 0.1605, 0.3645], ["O", "1a", 0.5479, 0.4833, 0.1543], ["O", "1a", 0.7046, 0.8327, 0.6341], ["O", "1a", 0.645, 0.1574, 0.844], ["O", "1a", 0.7909, 0.5087, 0.3656], ["O", "1a", 0.8605, 0.8488, 0.155], ["O", "1a", 1.0442, 0.1593, 0.6341], ["O", "1a", 0.9726, 0.4851, 0.8447]], "relaxed_in": "r²SCAN+U+rVV10 (U = 2.4 eV on Ni and 2.3 eV on Co)", "starting_structure": "a calculated one from the Materials Project"}, "values": {"band_gap_eV": 2.41, "gap_type": null, "least_direct_gap_eV": null, "sizes_of_the_largest_moments_within_atomic_spheres_μB": {"Co": 1.03}}, "ground_state": {"method": "r²SCAN+U+rVV10", "program": "dft", "energy_above_hull_meV_per_atom": 139, "band_gap_eV": 1.4, "magnetic_order": "antiferromagnetic"}, "notes_on_the_results": {"notes": ["Whether the gap is direct is left open, since the calculated cell, of 38 atoms, is nearly 6 copies of a smaller one, whose bands it folds together.", "The remaining notes are on the crystal's structure and ground state.", "The crystal's relaxation moved far from the starting structure.", "The crystal's structure is within 0.1 Å of space group Cm."]}, "run_times": {"this_property": ["HSE06 single point with band energies (38 atoms, 20 k-points, bands at 8 k-points, spin-polarised): 3.0 min on 16 vCPUs (AMD EPYC)."]}}